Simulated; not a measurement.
{"formula": "LiScNiSn", "space_group": "F-43m", "property": "band gap under pressure", "method": {"name": "r²SCAN, from cells of slightly less and more volume with the shape and atoms relaxed, at 0 K", "program": "dft", "known_error": "In our tests of r²SCAN on nine mostly stiff crystals without moments, the gap's dE/d ln V was on average 1.0 eV from the measured one and its dE/dP 7 meV per GPa, though a soft crystal's error per GPa can be many times that."}, "notes": ["The slopes leave out spin–orbit coupling, which can change them.", "The remaining notes are on the crystal's structure and ground state.", "In an intermetallic compound, boride, carbide or silicide of a transition metal, the gap in r²SCAN can be too wide as well as too narrow."], "structure": {"cell": {"a": 6.289}, "sites": [["Li", "4a", 0, 0, 0], ["Sc", "4c", 0.25, 0.25, 0.25], ["Ni", "4b", 0.5, 0.5, 0.5], ["Sn", "4d", 0.75, 0.75, 0.75]], "relaxed_in": "r²SCAN", "starting_structure": "a calculated one from the Open Quantum Materials Database"}, "values": {"gap_slope_with_pressure_meV_per_GPa": 15.5, "gap_slope_with_log_volume_eV": -1.53, "least_direct_gap_slope_with_log_volume_eV": -1.35, "hydrostatic_bulk_modulus_GPa": 98.6}, "ground_state": {"method": "r²SCAN", "program": "dft", "energy_above_hull_meV_per_atom": 0, "band_gap_eV": 0.54, "band_gap_with_spin_orbit_eV": 0.54, "magnetic_order": "none"}, "notes_on_the_results": {"notes": ["With 2% less and more volume (steps of 0.02 in ln V), and the shape and atoms relaxed, the pressure changes by +2.06 and −1.89 GPa, which is a bulk modulus of 98.6 GPa.", "The r²SCAN gap changes by +31 meV when squeezed and by −30 meV when stretched, so dE/d ln V is −1.53 eV and dE/dP is 15.5 meV per GPa.", "The least direct gap changes by +27 meV when squeezed and by −27 meV when stretched, so its dE/d ln V is −1.35 eV and its dE/dP is 13.7 meV per GPa."]}, "run_times": {"this_property": ["r²SCAN relaxation in a fixed cell, 3 runs (4 atoms, 9×9×9 k-mesh, 1 step): 8 to 9 s each on 4 vCPUs (Intel Xeon), summing to 25 s.", "r²SCAN single point with band energies, 3 runs (4 atoms, 7×7×7 k-mesh, bands at 36 k-points): 6 s each on 4 vCPUs (Intel Xeon), summing to 18 s.", "Together these used 2.9 vCPU-minutes."]}}